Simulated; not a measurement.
{"material": "amorphous SiO₂/largely crystalline HfO₂ with an oxide layer of 75% Ag and 25% Mo", "family": "dipole layers between amorphous silica and largely crystalline hafnia", "design": {"dopant": "Mo", "codopant": "Ag", "share": 75}, "added_cations_1e14_per_cm2": {"Ag": 5.44, "Mo": 1.81}, "method": "Learned potentials made this structure. NEP89 quenched the two films, and PET-MAD relaxed them, and then, with every mass set to 25 u, melted the middle of the stack at 5000 K, held it at 3200 K for 4.5 ps, cooled it to 1400 K in 9 ps and then to 100 K, and relaxed it. r²SCAN at 500 eV (PAW, Γ point, dipole correction) then relaxed it for up to 12 steps, towards 0.12 eV/Å. Atoms tagged 0 stayed where the potentials put them, and those tagged 2 moved as one body. The undoped stacks' and crystalline oxides' values were calculated beforehand in the DFT code, with the same PAW files. A threshold shift is the vacuum step of a blank, which is the same stack with a layer of HfO₂, less this stack's.", "check_against_measurements": "This method missed its check: for six elements, differences between mean shifts were 0.32 V off, where 0.25 was allowed and predicting no change gives 0.44. That supports a large change's direction, and not its size. The other quantities are unchecked. No measured shift was compared for Ag. No measured shift was compared for Mo.", "limits": "There is no silicon channel, gate metal or fixed charge, and the layer was put at the interface by hand. The potentials have no explicit long-range electrostatics. PET-MAD's energies favour large dipoles more than r²SCAN's do, so it probably exaggerates differences between layers. The slab's free faces can set its gap. The melt's height is fixed by an assumed volume for each oxide, which the added thickness mostly repeats.", "note": "This is one small glass. Its step scatters from glass to glass by 0.6 to 1.2 V, depending on the layer, so only the mean of many is a prediction. A state's shares are as the DFT code divides it among the atoms, and another division would give other shares.", "zero_of_the_shifts": "The blank only adds HfO₂ to HfO₂, which should shift nothing, yet its vacuum step lies 0.26 ± 0.05 V from that of the stack with no layer, for an unknown cause. So the zero of these shifts is unsure by about that much, and those from the blank were mostly more negative than the measured ones.", "threshold_shift_of_all_cells_V": {"mean": -0.892, "standard_error": 0.084, "cells": 124, "mean_from_the_stack_with_no_layer": -0.617}, "r2SCAN": {"vacuum_step_hafnia_less_silica_eV": -1.812, "slab_gap_eV": 1.68, "highest_filled_state_shares": {"O": 0.38, "Si": 0.02, "Hf": 0.02, "Ag": 0.58, "Mo": 0.01}, "lowest_empty_state_shares": {"O": 0.34, "Si": 0.0, "Hf": 0.04, "Ag": 0.04, "Mo": 0.58}, "threshold_shift_V": 1.016, "largest_force_left_eV_per_angstrom": 0.083, "dopants": {"Ag": {"effective_coordination_number": 3.09, "oxygen_bond_angstrom": 2.329, "share_of_its_oxygens_on_Si": 0.25, "share_of_its_oxygens_on_Hf": 0.69}, "Mo": {"effective_coordination_number": 4.46, "oxygen_bond_angstrom": 1.833, "share_of_its_oxygens_on_Si": 0.2, "share_of_its_oxygens_on_Hf": 0.6}}, "Si_O_Si_bridges": 44, "oxygens_on_one_Si": 9, "O_O_bonds": 0}, "structure_from_the_learned_potentials": {"cell_angstrom": [10.5, 10.5, 29.0], "elements": "O Si O O Si O O O Si O O O Si Si O O Si O O Si Si Si O O O O O O O Si Si O O Si O Si Si O Si O O O O O O O Si O O Si O Si O Si O Si O O O Si O O O Si O O Si Si O O O O O O Hf O O Hf O Hf O Hf O O Hf O O O O O O Hf O O Hf Hf O O Hf O Hf O O O O O O Hf Hf Hf O Hf O Hf Hf O Hf O O O O Hf O O O Hf Hf O O Hf O O O Hf O O Hf O O O Hf O O O O Ag Mo Ag Ag O O Ag O Ag O O Ag O Mo O O", "tags": "11101001111001111000000001101101110011010000100011111010011010010000101122212222121121212211212111112211211111222112112211221221122212111222122111111111111111111", "positions_angstrom": [[0.412, 8.539, 12.502], [9.725, 9.642, 12.261], [5.939, 6.115, 9.192], [5.727, 4.44, 7.394], [3.153, 6.663, 18.896], [9.86, 3.636, 5.994], [4.069, 10.345, 7.733], [7.355, 7.811, 10.44], [0.791, 1.763, 11.884], [6.822, 3.824, 9.732], [3.449, 7.933, 20.042], [3.89, 1.062, 5.39], [5.192, 7.603, 6.178], [6.102, 1.022, 10.923], [0.861, 4.75, 10.032], [3.202, 5.824, 9.277], [1.591, 6.047, 9.348], [2.062, 2.992, 5.743], [9.553, 6.292, 6.152], [6.739, 4.906, 8.552], [4.602, 10.347, 6.188], [10.162, 10.208, 6.62], [0.714, 2.523, 7.931], [4.682, 3.587, 5.306], [3.867, 2.398, 7.649], [8.64, 9.612, 13.451], [2.356, 1.648, 12.289], [0.279, 1.008, 5.823], [8.916, 2.298, 9.2], [8.435, 8.621, 9.516], [3.622, 2.554, 6.029], [1.321, 7.307, 10.338], [4.862, 1.482, 11.862], [5.924, 8.354, 11.059], [6.201, 0.14, 6.355], [4.479, 6.776, 9.022], [1.2, 7.238, 11.963], [0.634, 1.52, 10.314], [4.22, 1.172, 8.675], [3.218, 0.948, 9.921], [7.399, 4.626, 5.418], [4.439, 8.884, 5.48], [8.222, 4.952, 7.865], [5.248, 6.187, 5.384], [5.7, 1.289, 9.353], [1.017, 6.368, 7.86], [5.783, 4.693, 5.802], [9.318, 7.638, 8.488], [0.248, 5.92, 12.275], [0.009, 4.566, 11.423], [3.314, 9.719, 12.074], [3.462, 0.667, 11.527], [10.41, 0.615, 12.565], [8.778, 4.847, 6.319], [6.24, 9.936, 11.185], [7.301, 9.563, 6.858], [8.658, 9.953, 6.079], [0.487, 3.29, 12.311], [4.324, 5.065, 12.85], [10.303, 7.266, 7.244], [7.442, 1.866, 11.295], [10.142, 0.188, 8.174], [4.367, 7.405, 7.549], [8.069, 3.043, 10.356], [7.586, 9.566, 8.46], [0.325, 8.695, 6.59], [10.347, 1.604, 8.942], [0.586, 2.57, 6.315], [8.967, 4.174, 11.101], [6.732, 8.081, 6.455], [9.272, 9.459, 10.676], [4.658, 7.995, 10.095], [8.705, 9.315, 21.679], [5.206, 6.592, 21.879], [1.707, 8.067, 23.264], [10.03, 8.05, 19.328], [3.448, 1.671, 23.688], [10.453, 0.23, 22.158], [5.199, 4.063, 21.682], [10.453, 5.479, 22.165], [9.88, 1.262, 16.102], [5.208, 8.066, 23.269], [3.397, 5.388, 20.067], [7.392, 7.929, 19.372], [6.954, 0.228, 22.165], [3.453, 0.111, 19.999], [6.952, 1.668, 23.693], [6.695, 10.417, 20.047], [10.456, 9.362, 23.631], [1.704, 6.592, 21.876], [1.427, 2.791, 17.632], [8.617, 3.056, 19.75], [1.703, 1.343, 21.872], [5.635, 4.454, 17.502], [8.7, 2.815, 23.269], [1.878, 9.324, 19.607], [5.289, 1.488, 17.311], [9.424, 6.614, 17.18], [4.254, 5.472, 16.37], [8.67, 1.262, 18.815], [1.7, 2.814, 23.266], [6.959, 9.362, 23.642], [7.035, 9.03, 16.023], [5.221, 9.695, 18.095], [3.456, 6.922, 23.688], [2.628, 5.332, 17.88], [1.331, 10.129, 17.823], [5.466, 8.487, 19.622], [0.09, 1.247, 17.957], [8.899, 10.158, 15.401], [10.452, 1.667, 23.689], [3.454, 5.479, 22.163], [8.705, 6.593, 21.877], [5.094, 1.206, 19.249], [1.865, 3.814, 19.376], [8.703, 1.345, 21.876], [8.861, 6.276, 19.164], [0.028, 8.924, 15.422], [3.458, 9.364, 23.64], [10.457, 6.92, 23.693], [1.936, 7.662, 18.262], [8.67, 9.669, 19.481], [5.211, 9.313, 21.683], [5.204, 1.341, 21.879], [7.044, 5.372, 20.058], [8.707, 8.066, 23.266], [6.953, 5.478, 22.167], [10.447, 5.372, 20.028], [3.757, 2.87, 19.421], [3.453, 0.229, 22.162], [6.944, 4.11, 23.643], [1.71, 9.314, 21.679], [8.658, 4.302, 18.26], [5.2, 2.816, 23.268], [4.719, 6.82, 18.322], [0.067, 10.465, 20.039], [0.174, 8.243, 17.232], [8.694, 4.065, 21.685], [6.958, 6.918, 23.694], [1.7, 4.063, 21.682], [5.338, 4.401, 19.425], [10.446, 4.11, 23.639], [3.449, 4.114, 23.64], [0.136, 2.691, 19.696], [9.152, 9.612, 17.502], [3.226, 2.995, 13.714], [5.845, 10.375, 16.288], [0.16, 4.598, 16.963], [7.289, 3.024, 16.701], [3.306, 6.861, 15.079], [5.534, 7.682, 12.52], [7.509, 6.587, 15.982], [4.53, 10.162, 15.215], [3.196, 2.017, 16.472], [6.474, 2.698, 19.668], [3.643, 3.958, 15.475], [2.484, 9.338, 14.096], [7.116, 0.994, 15.585], [4.346, 6.614, 13.53], [5.644, 6.157, 14.915], [2.672, 7.081, 12.62]]}, "structure_after_r2SCAN": {"cell_angstrom": [10.5, 10.5, 29.0], "elements": "O Si O O Si O O O Si O O O Si Si O O Si O O Si Si Si O O O O O O O Si Si O O Si O Si Si O Si O O O O O O O Si O O Si O Si O Si O Si O O O Si O O O Si O O Si Si O O O O O O Hf O O Hf O Hf O Hf O O Hf O O O O O O Hf O O Hf Hf O O Hf O Hf O O O O O O Hf Hf Hf O Hf O Hf Hf O Hf O O O O Hf O O O Hf Hf O O Hf O O O Hf O O Hf O O O Hf O O O O Ag Mo Ag Ag O O Ag O Ag O O Ag O Mo O O", "tags": "11101001111001111000000001101101110011010000100011111010011010010000101122212222121121212211212111112211211111222112112211221221122212111222122111111111111111111", "positions_angstrom": [[0.491, 8.548, 12.347], [9.776, 9.603, 12.156], [5.95, 6.128, 9.181], [5.727, 4.44, 7.394], [3.549, 6.417, 18.591], [9.86, 3.636, 5.994], [4.069, 10.345, 7.733], [7.373, 7.817, 10.435], [0.774, 1.766, 11.878], [6.818, 3.832, 9.737], [3.849, 7.689, 19.736], [3.89, 1.062, 5.39], [5.192, 7.603, 6.178], [6.113, 1.036, 10.901], [0.885, 4.72, 10.024], [3.227, 5.781, 9.252], [1.617, 6.008, 9.319], [2.062, 2.992, 5.743], [9.553, 6.292, 6.152], [6.739, 4.906, 8.552], [4.602, 10.347, 6.188], [10.162, 10.208, 6.62], [0.714, 2.523, 7.931], [4.682, 3.587, 5.306], [3.867, 2.398, 7.649], [8.731, 9.436, 13.352], [2.348, 1.701, 12.221], [0.279, 1.008, 5.823], [8.922, 2.312, 9.197], [8.436, 8.619, 9.491], [3.622, 2.554, 6.029], [1.369, 7.273, 10.291], [4.873, 1.511, 11.836], [5.936, 8.362, 11.039], [6.201, 0.14, 6.355], [4.479, 6.776, 9.022], [1.272, 7.222, 11.909], [0.625, 1.508, 10.314], [4.22, 1.172, 8.675], [3.23, 0.902, 9.922], [7.399, 4.626, 5.418], [4.439, 8.884, 5.48], [8.222, 4.952, 7.865], [5.248, 6.187, 5.384], [5.702, 1.314, 9.338], [1.017, 6.368, 7.86], [5.783, 4.693, 5.802], [9.318, 7.638, 8.488], [0.306, 5.916, 12.262], [0.021, 4.568, 11.408], [3.332, 9.785, 12.187], [3.47, 0.693, 11.532], [10.408, 0.594, 12.558], [8.778, 4.847, 6.319], [6.236, 9.951, 11.151], [7.301, 9.563, 6.858], [8.658, 9.953, 6.079], [0.439, 3.282, 12.32], [4.378, 5.012, 12.594], [10.303, 7.266, 7.244], [7.453, 1.876, 11.286], [10.142, 0.188, 8.174], [4.367, 7.405, 7.549], [8.073, 3.06, 10.349], [7.586, 9.566, 8.46], [0.325, 8.695, 6.59], [10.347, 1.604, 8.942], [0.586, 2.57, 6.315], [8.972, 4.205, 11.081], [6.732, 8.081, 6.455], [9.292, 9.492, 10.596], [4.66, 8.006, 10.081], [9.11, 9.067, 21.372], [5.611, 6.345, 21.571], [2.112, 7.819, 22.957], [10.444, 7.847, 18.983], [3.853, 1.423, 23.38], [10.858, -0.018, 21.85], [5.604, 3.815, 21.374], [10.858, 5.231, 21.857], [10.239, 1.177, 15.897], [5.613, 7.818, 22.961], [3.818, 5.157, 19.767], [7.791, 7.711, 19.028], [7.359, -0.019, 21.858], [3.848, -0.133, 19.708], [7.357, 1.42, 23.386], [7.097, 10.178, 19.742], [10.861, 9.114, 23.324], [2.109, 6.344, 21.569], [1.958, 2.452, 17.345], [9.023, 2.882, 19.424], [2.107, 1.095, 21.565], [6.113, 4.265, 17.246], [9.105, 2.567, 22.962], [2.28, 9.064, 19.296], [5.642, 1.307, 17.053], [9.803, 6.455, 16.82], [4.633, 5.129, 16.117], [9.072, 1.056, 18.559], [2.105, 2.566, 22.958], [7.364, 9.114, 23.334], [7.399, 8.935, 15.84], [5.581, 9.491, 17.797], [3.86, 6.674, 23.38], [3.009, 5.057, 17.61], [1.757, 9.889, 17.528], [5.856, 8.253, 19.284], [0.513, 1.023, 17.725], [9.206, 10.081, 15.224], [10.857, 1.42, 23.382], [3.859, 5.231, 21.856], [9.11, 6.345, 21.57], [5.495, 0.98, 18.973], [2.336, 3.539, 19.025], [9.108, 1.098, 21.568], [9.262, 6.078, 18.794], [0.43, 8.891, 15.143], [3.863, 9.117, 23.332], [10.862, 6.672, 23.385], [2.324, 7.4, 17.957], [9.062, 9.461, 19.178], [5.616, 9.065, 21.376], [5.609, 1.094, 21.572], [7.486, 5.121, 19.751], [9.112, 7.818, 22.958], [7.358, 5.23, 21.859], [10.776, 5.164, 19.726], [4.196, 2.634, 19.152], [3.858, -0.019, 21.855], [7.348, 3.863, 23.335], [2.115, 9.066, 21.371], [9.073, 4.098, 17.896], [5.605, 2.569, 22.96], [5.105, 6.586, 18.002], [0.476, 10.242, 19.731], [0.584, 8.034, 16.903], [9.099, 3.817, 21.377], [7.362, 6.671, 23.386], [2.105, 3.816, 21.375], [5.772, 4.16, 19.14], [10.85, 3.863, 23.331], [3.854, 3.866, 23.332], [0.549, 2.5, 19.356], [9.582, 9.439, 17.217], [3.398, 2.992, 13.569], [6.179, 10.274, 16.009], [0.457, 4.137, 16.509], [7.726, 2.934, 16.276], [3.399, 6.395, 14.956], [5.564, 7.687, 12.482], [7.788, 6.513, 15.633], [4.862, 10.015, 14.944], [3.292, 1.321, 15.768], [6.899, 2.465, 19.381], [4.193, 3.482, 15.379], [2.236, 9.568, 14.039], [7.468, 0.885, 15.295], [4.401, 6.5, 13.404], [5.824, 6.047, 14.67], [2.728, 7.103, 12.584]]}, "run_times": ["melt and quench of 2 cells with the learned potential PET-MAD, 64 runs (161 atoms): 1,907 to 6,423 s each on 4 vCPUs (AMD EPYC, Intel Xeon).", "r²SCAN relaxation, 124 runs (161 atoms): 119 to 1,151 s each on 16 vCPUs (AMD EPYC, Intel Xeon).", "HSE06 single point, 4 runs (161 atoms): 482 to 932 s each on 16 vCPUs (AMD EPYC, Intel Xeon)."]}